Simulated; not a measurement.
{"material": "AlN with Zn on 8.33% of the cation sites and Ti on 8.33% of the cation sites, as a (0001) film at -3% biaxial strain", "wanted": "its permittivity, stiffness and piezoelectric constants", "series": ["AlN with 4 X on cation sites and 4 Ti on cation sites, in a cell of 48 formula units, as a film at -3% strain: the element X changes", "AlN with 4 Zn on cation sites and 4 Ti on cation sites, in a cell of 48 formula units, as a film: the strain changes", "AlN with 4 Zn on cation sites and 4 X on cation sites, in a cell of 48 formula units, as a film at -3% strain: the element X changes", "AlN with n Zn on cation sites and n Ti on cation sites, in a cell of 48 formula units, as a film at -3% strain: the number n changes"], "method": "Plane-wave PAW DFT in our DFT code, at 0 K, in a neutral periodic cell of 48 formula units, Al40Zn4Ti4N48, with a smooth cutoff centred at 570 eV (510 in HSE06). Structures were searched with the learned potential PET-MAD, and relaxed on the forces of r²SCAN+rVV10. The cations are in one fixed quasi-random arrangement. The film is a bulk cell with no surfaces, whose plane is held at this strain from the same composition's stress-free wurtzite phase (positive is tensile). Its height is free. Values in r²SCAN, PBEsol and LDA are each relaxed again in that functional, on its own lattice. Gaps are between the last filled and the first empty level on four k-points that include Γ, after a search for lower electronic states, and HSE06's are on the r²SCAN+rVV10 structures. Optical permittivities and Born charges are by perturbation theory, on k-points that our DFT code refines. The ions' harmonic response, the stiffness and the Berry phases are by finite differences on the k-point (¼, ¼, ¼).", "definitions": "Permittivities are relative and at fixed strain, stiffnesses are at fixed field, and piezoelectric constants are the proper ones. All are those of one domain, with no part from moving walls, hopping defects or a change of phase. Axis 3 is c, from a cation to the anion that it bonds along c, and the tensors are averaged about it. d33f = e33/C33 and e31f = e31 − e33·C13/C33 are a clamped film's, kt² = e33²/(e33² + ε₀·ε33·C33), and the sound speed is the longitudinal one at open circuit. Stiffnesses are the slopes of the stress in the strained state, and C13 is that of σ3. The effective polar frequency is that at which one vibration with all the Born charges' strength would give the ions' part of the permittivity. The shifts are means along axis 3, for a field or a strain along it, and linearity is tested only there. Coordinations are Hoppe's effective ones.", "known_errors": ["Mean errors of r²SCAN+rVV10 against measurements at room temperature, with marks that were set beforehand: undoped wurtzites' stiffness, 5% on 15 values (mark 10%); undoped wurtzites' piezoelectric constants, 17% on 6 values (mark 20%); undoped wurtzites' static permittivity, 8% on 5 values (mark 15%); AlScN's stiffness, 5% on 14 values (mark 10%) and 8% on 6 changes with doping (mark 50%); AlScN's piezoelectric constants e, 10% on 11 values (mark 20%) and 22% on 2 changes with doping (mark 50%); AlScN's piezoelectric constants d, 13% on 7 values (mark 30%); d33 in wurtzite alloys other than AlScN, 57% on 4 values (mark 30%), which misses; their gain in d33, 37% on 6 changes with doping (mark 50%); AlN alloys' coupling, 36% on 7 values (mark 30%) and 65% on 2 changes with doping (mark 50%), which misses; AlN alloys' sound speed, 6% on 5 values (mark 7%) and 20% on 3 changes with doping (mark 50%); AlN alloys' static permittivity, 19% on 8 values (mark 20%); wurtzites' optical permittivity, 12% on 11 values (mark 10%) and 37% on 5 changes with doping (mark 50%), which misses.", "For AlN and its alloys alone, the sizes were off by these amounts: static permittivity −35 to +15% (9 values); constants e −13 to +24% (14 values); constants d −22 to +28% (9 values); coupling −4 to +94% (7 values); stiffness −16 to +14% (19 values); optical permittivity −6 to −3% (3 values).", "Most alloys' measured values are films' or resonators', and laboratories differ by up to about half, so that error may not all be the method's. Strained films, GaN's piezoelectric constants and hosts other than AlN, GaN and ZnO weren't checked against measurements.", "Against denser k-meshes, in three alloys, the semilocal permittivities, stiffnesses and e33 moved by 0.2% at most, and the shears' e by under 2%.", "In 8 polar cells VASP, along our DFT code's patterns of shifts, differed on average by 12.6% in the ions' part of ε33, 1.2% in e33 and 0.3% in C33.", "In 12 nitride alloys, the standard deviation between two or three quasi-random arrangements was 0 to 8% in e33, 1 to 12% in d33f and 0 to 5% in ε33."], "phases": {"wurtzite": {"static_permittivity_33": {"r²SCAN+rVV10": 10.41, "r²SCAN": 10.46, "PBEsol": 11.14, "LDA": 10.87}, "static_permittivity_11": {"r²SCAN+rVV10": 8.36, "r²SCAN": 8.37, "PBEsol": 8.96, "LDA": 8.77}, "optical_permittivity_33": {"r²SCAN+rVV10": 5.1, "r²SCAN": 5.08, "PBEsol": 5.6, "LDA": 5.52}, "optical_permittivity_11": {"r²SCAN+rVV10": 4.66, "r²SCAN": 4.64, "PBEsol": 5.08, "LDA": 5.01}, "e33_C_per_m2": {"r²SCAN+rVV10": 1.09, "r²SCAN": 1.04, "PBEsol": 1.15, "LDA": 1.22}, "e31_C_per_m2": {"r²SCAN+rVV10": -0.76, "r²SCAN": -0.74, "PBEsol": -0.79, "LDA": -0.81}, "e15_C_per_m2": {"r²SCAN+rVV10": -0.48, "r²SCAN": -0.46, "PBEsol": -0.5, "LDA": -0.52}, "d33f_pm_per_V": {"r²SCAN+rVV10": 2.62, "r²SCAN": 2.51, "PBEsol": 2.95, "LDA": 2.98}, "e31f_C_per_m2": {"r²SCAN+rVV10": -1.08, "r²SCAN": -1.05, "PBEsol": -1.15, "LDA": -1.2}, "thickness_coupling_kt2_percent": {"r²SCAN+rVV10": 3.0, "r²SCAN": 2.7, "PBEsol": 3.3, "LDA": 3.6}, "C33_GPa": {"r²SCAN+rVV10": 417, "r²SCAN": 415, "PBEsol": 389, "LDA": 408}, "C11_GPa": {"r²SCAN+rVV10": 422, "r²SCAN": 421, "PBEsol": 391, "LDA": 409}, "C12_GPa": {"r²SCAN+rVV10": 185, "r²SCAN": 182, "PBEsol": 177, "LDA": 187}, "C13_GPa": {"r²SCAN+rVV10": 124, "r²SCAN": 121, "PBEsol": 123, "LDA": 131}, "C44_GPa": {"r²SCAN+rVV10": 95, "r²SCAN": 96, "PBEsol": 85, "LDA": 88}, "sound_speed_along_c_km_per_s": {"r²SCAN+rVV10": 10.72, "r²SCAN": 10.7, "PBEsol": 10.4, "LDA": 10.55}, "gap_eV": {"r²SCAN+rVV10": 2.0, "r²SCAN": 2.01, "PBEsol": 1.74, "LDA": 1.71, "HSE06": 2.96}, "lattice_constants_A": {"r²SCAN+rVV10": [3.043, 5.087], "r²SCAN": [3.047, 5.093], "PBEsol": [3.05, 5.099], "LDA": [3.026, 5.059]}, "what_explains_them_in_r²SCAN+rVV10": {"c_over_a": 1.672, "mean_u": 0.374, "least_and_most_buckling_of_a_column_A": [0.54, 0.7], "volume_per_cation_site_A3": 20.4, "density_g_per_cm3": 3.738, "by_element": {"Al": {"coordination": 4.0, "bond_A": 1.862, "bader_charge_e": 2.5, "born_charge_11_33_e": [2.59, 2.72], "shift_against_N_pm_per_MV_per_cm": 0.2, "shift_against_N_pm_per_percent_of_strain": 0.73}, "Zn": {"coordination": 4.0, "bond_A": 1.992, "bader_charge_e": 1.1, "born_charge_11_33_e": [1.68, 2.02], "shift_against_N_pm_per_MV_per_cm": 0.2, "shift_against_N_pm_per_percent_of_strain": 0.84}, "Ti": {"coordination": 4.0, "bond_A": 1.899, "bader_charge_e": 2.03, "born_charge_11_33_e": [3.43, 3.97], "shift_against_N_pm_per_MV_per_cm": 0.27, "shift_against_N_pm_per_percent_of_strain": 1.66}, "N": {"coordination": 3.9, "bond_A": 1.873, "bader_charge_e": -2.35, "born_charge_11_33_e": [-2.58, -2.77]}}, "mean_stress_in_the_plane_GPa": -14.6, "effective_polar_frequency_11_33_per_cm": [684, 611], "ions'_part_of_the_permittivity_33": {"linear": 5.31, "between fields of ±1 MV/cm": 5.3}, "with_the_ions_clamped": {"e33_C_per_m2": -0.72, "C33_GPa": 509}, "ions'_part_of_e33_C_per_m2": {"linear": 1.81, "between strains of ±0.5%": 1.81}}}}, "changes": {"from": "AlN with Zn on 8.33% of the cation sites and Ti on 8.33% of the cation sites, as a (0001) film at 0% biaxial strain", "the wurtzite phase's static permittivity along c": {"r²SCAN+rVV10": -1.03, "r²SCAN": -1.02, "PBEsol": -1.16, "LDA": -1.14, "methods_agree_on_the_sign": "yes"}, "the wurtzite phase's e33, in C/m²": {"r²SCAN+rVV10": -0.65, "r²SCAN": -0.63, "PBEsol": -0.68, "LDA": -0.7, "methods_agree_on_the_sign": "yes"}, "the wurtzite phase's d33 with its plane clamped, in pm/V": {"r²SCAN+rVV10": -2.62, "r²SCAN": -2.55, "PBEsol": -3.07, "LDA": -3.06, "methods_agree_on_the_sign": "yes"}, "the wurtzite phase's thickness coupling kt², in %": {"r²SCAN+rVV10": -5.2, "r²SCAN": -5.0, "PBEsol": -5.9, "LDA": -6.2, "methods_agree_on_the_sign": "yes"}, "the wurtzite phase's C33, in GPa": {"r²SCAN+rVV10": 86, "r²SCAN": 84, "PBEsol": 85, "LDA": 90, "methods_agree_on_the_sign": "yes"}}, "r²SCAN+rVV10_structure_of_the_wurtzite_phase": {"cell_A": [[9.13, 0.0, 0.0], [0.0, 10.542, 0.0], [0.0, 0.0, 10.174]], "fractional_positions": {"Al": "0.9984 0.9998 0.9977; 0.1669 0.2481 0.9979; 0.0026 0.1636 0.2507; 0.1650 0.4106 0.2511; 0.0014 0.9994 0.5011; 0.1673 0.2452 0.5023; 0.9999 0.1657 0.7497; 0.1658 0.4141 0.7503; 0.0018 0.5003 0.9949; 0.1643 0.7524 0.9955; 0.0002 0.6681 0.2545; 0.1659 0.9219 0.2504; 0.9993 0.5010 0.5065; 0.1626 0.7558 0.5032; 0.0005 0.6675 0.7496; 0.1657 0.9176 0.7510; 0.3345 0.9994 0.9957; 0.5012 0.2482 0.9986; 0.3331 0.1658 0.2488; 0.4989 0.4094 0.2490; 0.4996 0.2449 0.5015; 0.3347 0.1652 0.7506; 0.3319 0.4975 0.9993; 0.5002 0.7522 0.9913; 0.5002 0.9253 0.2530; 0.5011 0.7564 0.5040; 0.5001 0.9179 0.7497; 0.8320 0.2481 0.9938; 0.6649 0.1635 0.2524; 0.6664 0.9995 0.5005; 0.8337 0.2459 0.5033; 0.6651 0.1660 0.7488; 0.8328 0.4159 0.7508; 0.6653 0.4996 0.9921; 0.8346 0.7523 0.9934; 0.8346 0.9214 0.2536; 0.6683 0.4989 0.5060; 0.8361 0.7525 0.5045; 0.6671 0.6677 0.7485; 0.8340 0.9176 0.7491", "Zn": "0.3322 0.0015 0.5048; 0.5016 0.4133 0.7541; 0.3332 0.6701 0.7553; 0.6675 0.0004 0.0007", "Ti": "0.3308 0.6691 0.2415; 0.3331 0.4982 0.4994; 0.8351 0.4143 0.2492; 0.6685 0.6707 0.2501", "N": "0.9991 0.0008 0.1852; 0.1649 0.2491 0.1849; 0.9995 0.1666 0.4362; 0.1597 0.4147 0.4359; 0.9998 0.0018 0.6860; 0.1660 0.2489 0.6878; 0.0000 0.1670 0.9366; 0.1665 0.4154 0.9374; 0.0031 0.5018 0.1860; 0.1605 0.7526 0.1859; 0.9989 0.6641 0.4379; 0.1569 0.9134 0.4304; 0.0001 0.4992 0.6901; 0.1570 0.7550 0.6844; 0.0002 0.6652 0.9374; 0.1650 0.9174 0.9389; 0.3327 0.9999 0.1848; 0.5017 0.2470 0.1867; 0.3325 0.1780 0.4298; 0.5074 0.4152 0.4343; 0.3316 0.9993 0.6995; 0.4993 0.2404 0.6820; 0.3333 0.1678 0.9386; 0.4980 0.4169 0.9520; 0.3312 0.4951 0.1925; 0.5022 0.7558 0.1839; 0.3329 0.6723 0.4326; 0.5082 0.9135 0.4330; 0.3242 0.4961 0.6772; 0.5089 0.7535 0.6838; 0.3314 0.6647 0.9576; 0.4927 0.9125 0.9330; 0.6690 0.0000 0.1981; 0.8340 0.2479 0.1856; 0.6687 0.1675 0.4372; 0.8348 0.4154 0.4378; 0.6686 0.0000 0.6859; 0.8343 0.2507 0.6872; 0.6665 0.1762 0.9314; 0.8347 0.4176 0.9396; 0.6643 0.4999 0.1856; 0.8372 0.7520 0.1859; 0.6682 0.6654 0.4372; 0.8348 0.9159 0.4388; 0.6763 0.5043 0.6856; 0.8343 0.7499 0.6876; 0.6677 0.6664 0.9381; 0.8429 0.9125 0.9316"}}, "run_times": ["one phase's search with PET-MAD, and its r²SCAN+rVV10 relaxations in our DFT code, 2 runs (96 atoms): 166 to 174 s each on 8 vCPUs (AMD EPYC).", "one phase's r²SCAN+rVV10 relaxations in our DFT code as a clamped film, with starts and steps from PET-MAD (96 atoms): 182 s on 8 vCPUs (Intel Xeon).", "r²SCAN+rVV10 relaxations and responses to fields and strains, for 1 phase, in our DFT code (96 atoms): 1,332 s on 16 vCPUs (Intel Xeon).", "the phases relaxed again in r²SCAN, in our DFT code, with steps from PET-MAD (96 atoms): 176 s on 8 vCPUs (Intel Xeon).", "r²SCAN relaxations and responses to fields and strains, for 1 phase, in our DFT code (96 atoms): 738 s on 16 vCPUs (Intel Xeon).", "the phases relaxed again in PBEsol, in our DFT code, with steps from PET-MAD (96 atoms): 91 s on 8 vCPUs (Intel Xeon).", "PBEsol relaxations and responses to fields and strains, for 1 phase, in our DFT code (96 atoms): 564 s on 16 vCPUs (Intel Xeon).", "the phases relaxed again in LDA, in our DFT code, with steps from PET-MAD (96 atoms): 126 s on 8 vCPUs (Intel Xeon).", "LDA relaxations and responses to fields and strains, for 1 phase, in our DFT code (96 atoms): 415 s on 16 vCPUs (Intel Xeon).", "HSE06 single points in our DFT code, with a search for lower electronic states (96 atoms): 148 s on 16 vCPUs (AMD EPYC)."]}